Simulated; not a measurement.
{"formula": "Ca3Fe2Ge4", "space_group": "C2/m", "property": "electric field gradients and quadrupole couplings", "method": {"name": "r²SCAN", "program": "dft", "known_error": "In our tests on 74 crystals, none a known magnet or with a U, 83 quadrupole couplings lay typically 10% from the measured ones, but small ones can be far off, and in four salts with nearly degenerate d orbitals Fe's Mössbauer splittings were mostly 1.6 to 3 times too large."}, "notes": ["The gradients are for atoms at rest. Vzz is the tensor's principal value of largest size. A coupling is the size of eQVzz/h, for the isotope's tabulated quadrupole moment Q (Stone, IAEA, INDC(NDS)-0833, 2021). A site's number counts its element's sites in the structure's order.", "The gradients are those of the magnetic state, whose order, uneven filling of the orbitals or slight distortion can give a site a gradient or an asymmetry that the structure's symmetry forbids. Where it makes a site's atoms differ, the largest is given. An NQR line leaves out the hyperfine field of that order, which would split it.", "The remaining notes are on the crystal's structure and ground state.", "r²SCAN puts the magnetic metals Cr, Fe and Co too low in energy beside many of their compounds, so one that has been made can seem unstable, most of all where that element is among its competing phases.", "r²SCAN can give a metal moments that are too large, or that the real one lacks, and can choose the wrong order."], "caution": "Some of these results are doubtful; see the notes after them.", "values": {"sites": {"Ca1": {"Vzz_1e21_V_per_m2": 0.53, "asymmetry": 0.32, "Vzz_axis": "at 75° to its shortest bond (to Ge)", "isotope": "43Ca", "quadrupole_coupling_size_MHz": 0.523, "highest_NQR_line_MHz": 0.111}, "Ca2": {"Vzz_1e21_V_per_m2": 0.54, "asymmetry": 0.76, "Vzz_axis": "towards a neighbouring Ca", "isotope": "43Ca", "quadrupole_coupling_size_MHz": 0.534, "highest_NQR_line_MHz": 0.107}, "Fe": {"Vzz_1e21_V_per_m2": -3.33, "asymmetry": 0.57}, "Ge1": {"Vzz_1e21_V_per_m2": 12.7, "asymmetry": 0.74, "isotope": "73Ge", "quadrupole_coupling_size_MHz": 60.2, "highest_NQR_line_MHz": 9.58}, "Ge2": {"Vzz_1e21_V_per_m2": -12.2, "asymmetry": 0.63, "isotope": "73Ge", "quadrupole_coupling_size_MHz": 57.8, "highest_NQR_line_MHz": 9.31}}}, "structure": {"cell": {"a": 11.166, "b": 4.228, "c": 8.23, "beta": 107.17}, "sites": [["Ca", "2a", 0, 0, 0], ["Ca", "4i", 0.3887, 0, 0.3085], ["Fe", "4i", 0.3055, 0, 0.6352], ["Ge", "4i", 0.1081, 0, 0.4045], ["Ge", "4i", 0.2824, 0, 0.9237]], "relaxed_in": "r²SCAN", "starting_structure": "a calculated one from the Alexandria database"}, "ground_state": {"method": "r²SCAN", "program": "dft", "energy_above_hull_meV_per_atom": 81, "magnetic_order": "antiferromagnetic"}, "notes_on_the_results": {"notes": ["At Fe, Ge1 and Ge2, a coarser mesh of k-points may change the gradient by up to a quarter, or by 0.04 × 10²¹ V/m² where it is small."]}, "run_times": {"this_property": ["r²SCAN single point with electric field gradients, 2 runs (9 atoms, spin-polarised): 2.1 min (1,152 k-points) and 4.1 min (2,304 k-points) on 16 vCPUs (AMD EPYC)."]}}